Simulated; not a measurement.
{"material": "NbRh₃ on 6H-SiC(000-1)", "family": "contacts to silicon carbide", "design": {"semiconductor": "6H-SiC", "face": "(000-1)", "contact": "NbRh3"}, "name": "NbRh₃ on 6H-SiC(000-1)", "semiconductor": "6H-SiC", "semiconductor_face": "(000-1)", "contact": "NbRh3", "contact_structure": "relaxed from COD 1539040", "contact_space_group": "Pm-3m", "spin": "none, so any magnetic order is left out", "terminating_element": null, "segregated_element": null, "method": "Periodic cells of alternating semiconductor and contact, each with two interfaces and its own orientation of the contact, which takes the strain. The learned potential PET-MAD chose each cell's endings and arrangement. Our DFT code then relaxed all but the semiconductor's middle in r²SCAN (PAW, 480 eV). A barrier joins r²SCAN's Fermi level to the bulk's HSE06 band edges through the electrostatic potential in that middle, with spin–orbit coupling in the valence edge. It is the named face's, and the interface energy is the mean of that face's and the opposite one's. The interface energy is against the bulk semiconductor and the strained contact, whose strain energy is the learned potential's, at the chemical potentials given, which are in the middle of any range that is left free, and against the pure element for any added atoms. That with no reservoir has each cell at the potentials that favour it least, of those that the two crystals allow. A relaxation has settled once its forces are under 0.12 eV/Å and the next step promises under 0.03 eV, or once they are under 0.35 eV/Å and two steps have gained under 0.03 eV.", "check_against_measurements": {"summary": "This method failed its comparison with measurements on such contacts. Against 8 published barriers of cleanly laid or reacted contacts on bare 6H-SiC, it was 0.39 eV off (root mean square), and 0.18 eV too high on average. Seven more, on oxygen-covered 3C-SiC, were 0.71 eV too low. Over all 15, the difference between two contacts was 0.51 eV off, which is worse than the 0.41 eV of predicting none, and had the right sign in only 12 of 23 pairs that differ by 0.2 eV or more. Most compounds, and interface energies, are unchecked. The calculated gaps are 0.11 to 0.14 eV under the measured ones in Hara's thesis (Kyoto University). So these values are this method's, and aren't known to be a real contact's.", "properties": {}}, "notes": ["with one cell, the barrier is that of the arrangement found, and another search could give a different one", "on this polar face the barrier is rough, as the potential's slope in the semiconductor's middle is followed in a straight line to the face", "every interface is clean and at 0 K; the search lets the outer 3 to 4 Å of each crystal mix, which for a reactive metal can take up most or all of the contact, as that may be only 11 Å thick", "the search is short and can miss the lowest arrangement, and the barriers have no image lowering or band bending", "the k-mesh is shifted to leave out the zone's centre, so states at a band's very edge aren't sampled; a negative barrier means that the Fermi level lies in the band, and its size is rough", "VASP supplied the band edges' small steps from the k-mesh to the true extrema, and the spin–orbit shift", "the search could add or remove outer atoms, so the element that meets the contact needn't be the one that usually ends this face"], "electron_barrier_eV": 0.57, "hole_barrier_eV": 2.34, "hse06_band_gap_eV": 2.91, "interface_energy_J_per_m2": 0.92, "interface_energy_with_no_reservoir_J_per_m2": 1.68, "values_are": "means over the cells", "cells_without_a_result": 0, "barrier_standard_error_eV": 0.27, "barrier_standard_error_is": "from the 0.27 eV by which such a contact's cells usually scatter", "chemical_potentials_against_the_elements_eV": {"Si": -0.36, "C": -0.36, "Nb": -1.15, "Rh": -0.38}, "cells": [{"contact_face": "(100)", "contact_strains_percent": [1.3, -2.5], "area_angstrom2": 73.8, "formula": "C72Nb15Rh54Si82", "electron_barrier_eV": 0.57, "hole_barrier_eV": 2.34, "interface_energy_J_per_m2": 0.92, "rough_electron_barrier_at_the_opposite_face_eV": 1.0, "k_mesh": [6, 2, 1], "largest_force_eV_per_angstrom": 0.098, "relaxation_settled": true, "thickest_mixed_layer_angstrom": 0.4, "contact_atoms": 69, "contact_atoms_over_3.6_angstrom_from_the_semiconductors": 37, "structure_from_the_learned_potential": {"lattice_angstrom": [[4.615, 2.664, 0.0], [-9.23, 10.658, 0.0], [-0.326, -0.585, 35.347]], "species": ["Nb", "Nb", "Rh", "Rh", "Rh", "Rh", "Rh", "Nb", "Nb", "Nb", "Si", "Rh", "Rh", "Rh", "Rh", "Rh", "Rh", "Rh", "Rh", "Rh", "Si", "Si", "Si", "Si", "Si", "Si", "Si", "Si", "Si", "C", "C", "C", "C", "C", "C", "C", "C", "C", "Si", "Si", "Si", "Si", "Si", "Si", "Si", "Si", "Si", "C", "C", "C", "C", "C", "C", "C", "C", "C", "Si", "Si", "Si", "Si", "Si", "Si", "Si", "Si", "Si", "C", "C", "C", "C", "C", "C", "C", "C", "C", "Si", "Si", "Si", "Si", "Si", "Si", "Si", "Si", "Si", "C", "C", "C", "C", "C", "C", "C", "C", "C", "Si", "Si", "Si", "Si", "Si", "Si", "Si", "Si", "Si", "C", "C", "C", "C", "C", "C", "C", "C", "C", "Si", "Si", "Si", "Si", "Si", "Si", "Si", "Si", "Si", "C", "C", "C", "C", "C", "C", "C", "C", "C", "Si", "Si", "Si", "Si", "Si", "Si", "Si", "Si", "Si", "C", "C", "C", "C", "C", "C", "C", "C", "C", "Si", "Si", "Si", "Si", "Si", "Si", "Si", "Si", "Si", "C", "C", "C", "C", "C", "C", "C", "C", "C", "Si", "Si", "Si", "Si", "Si", "Si", "Si", "Si", "Si", "Rh", "Rh", "Rh", "Rh", "Rh", "Rh", "Rh", "Rh", "Rh", "Rh", "Rh", "Rh", "Rh", "Rh", "Nb", "Nb", "Nb", "Nb", "Nb", "Rh", "Rh", "Rh", "Rh", "Rh", "Rh", "Rh", "Rh", "Rh", "Rh", "Rh", "Nb", "Nb", "Nb", "Nb", "Nb", "Rh", "Rh", "Rh", "Rh", "Rh", "Rh", "Rh", "Rh", "Rh", "Rh", "Rh", "Rh", "Rh", "Rh", "Rh"], "cartesian_positions_angstrom": [[-2.428, 10.487, -14.438], [-3.035, 6.723, -14.373], [-4.572, 8.989, -14.381], [-8.28, 10.217, -14.357], [-1.739, 4.344, -14.308], [1.831, 3.215, -14.3], [-0.915, 8.204, -14.29], [-0.397, 1.945, -14.3], [-5.974, 11.454, -14.298], [0.467, 5.678, -14.228], [-5.084, 7.241, -12.632], [3.684, 2.661, -12.526], [2.32, 5.122, -12.513], [-3.645, 4.921, -12.509], [-4.12, 10.977, -12.496], [-6.361, 9.502, -12.494], [-1.334, 6.177, -12.232], [-2.934, 8.507, -12.219], [0.041, 3.683, -12.175], [1.445, 1.17, -12.193], [-1.598, 4.422, -10.473], [-7.718, 9.764, -10.472], [-4.629, 9.779, -10.446], [-0.056, 1.782, -10.425], [3.082, 1.804, -10.393], [-6.119, 7.098, -10.38], [0.015, 7.116, -10.37], [1.556, 4.447, -10.368], [-3.076, 7.051, -10.364], [-3.078, 8.876, -9.807], [1.519, 0.891, -9.809], [-0.025, 3.557, -9.795], [-6.16, 8.879, -9.788], [-1.537, 6.198, -9.765], [-4.627, 11.549, -9.769], [1.527, 6.213, -9.724], [3.069, 3.559, -9.72], [-4.613, 6.21, -9.708], [1.53, 0.894, -7.897], [-6.157, 8.888, -7.884], [-0.006, 3.558, -7.886], [-4.614, 11.546, -7.878], [-3.074, 8.878, -7.883], [-1.533, 6.208, -7.866], [-3.072, 3.555, -7.846], [3.079, 3.557, -7.845], [-4.613, 6.218, -7.835], [-6.161, 10.665, -7.269], [-3.075, 10.654, -7.265], [1.53, 2.665, -7.264], [-1.542, 7.988, -7.252], [-4.615, 8.004, -7.254], [0.002, 5.325, -7.249], [-9.224, 10.657, -7.254], [-1.531, 2.67, -7.241], [-3.071, 5.332, -7.235], [-6.156, 10.661, -5.36], [-4.614, 7.999, -5.351], [-3.075, 10.657, -5.357], [-3.073, 5.33, -5.341], [-1.541, 7.992, -5.349], [-1.534, 2.667, -5.345], [0.001, 5.327, -5.348], [0.005, -0.001, -5.353], [1.536, 2.664, -5.356], [1.539, 0.889, -4.723], [-6.154, 8.884, -4.726], [-4.615, 11.544, -4.727], [-4.616, 6.219, -4.723], [-3.076, 8.883, -4.721], [1.539, 6.217, -4.719], [-1.535, 6.218, -4.718], [3.077, 3.551, -4.726], [0.002, 3.553, -4.718], [1.538, 0.888, -2.831], [-6.153, 8.882, -2.831], [-4.615, 11.546, -2.831], [-4.615, 6.217, -2.831], [-3.077, 8.882, -2.831], [1.538, 6.217, -2.831], [-1.538, 6.217, -2.831], [3.077, 3.553, -2.831], [0.0, 3.553, -2.831], [0.0, 1.776, -2.204], [-7.692, 9.77, -2.204], [-6.153, 12.434, -2.204], [-1.538, 9.77, -2.204], [-4.615, 9.77, -2.204], [0.0, 7.105, -2.204], [-3.077, 7.105, -2.204], [1.538, 4.441, -2.204], [-1.538, 4.441, -2.204], [0.0, 1.776, -0.317], [-7.692, 9.77, -0.317], [-6.153, 12.434, -0.317], [-1.538, 9.77, -0.317], [-4.615, 9.77, -0.317], [0.0, 7.105, -0.317], [-3.077, 7.105, -0.317], [1.538, 4.441, -0.317], [-1.538, 4.441, -0.317], [-6.153, 10.658, 0.307], [-4.615, 7.993, 0.307], [-3.077, 10.658, 0.307], [-3.077, 5.329, 0.307], [-1.538, 7.993, 0.307], [-1.538, 2.664, 0.307], [0.0, 5.329, 0.307], [0.0, 0.0, 0.307], [1.538, 2.664, 0.307], [-6.153, 10.658, 2.2], [-4.615, 7.993, 2.2], [-3.077, 10.658, 2.2], [-3.077, 5.329, 2.2], [-1.538, 7.993, 2.2], [-1.538, 2.664, 2.2], [0.0, 5.329, 2.2], [0.0, 0.0, 2.2], [1.538, 2.664, 2.2], [0.0, 1.776, 2.831], [-7.692, 9.77, 2.831], [-6.153, 12.434, 2.831], [-1.538, 9.77, 2.831], [-4.615, 9.77, 2.831], [0.0, 7.105, 2.831], [-3.077, 7.105, 2.831], [1.538, 4.441, 2.831], [-1.538, 4.441, 2.831], [-0.006, 1.771, 4.723], [-7.698, 9.774, 4.707], [-6.152, 12.438, 4.737], [-1.549, 9.776, 4.698], [-4.611, 9.759, 4.705], [-0.006, 7.111, 4.704], [-3.075, 7.091, 4.699], [1.544, 4.438, 4.736], [-1.536, 4.431, 4.706], [1.53, 0.89, 5.353], [-6.163, 8.893, 5.33], [-4.604, 11.527, 5.349], [-4.631, 6.234, 5.327], [-3.068, 8.856, 5.328], [1.529, 6.233, 5.348], [-1.532, 6.201, 5.33], [3.085, 3.556, 5.429], [-0.001, 3.542, 5.353], [-1.526, 6.184, 7.2], [-6.174, 8.905, 7.2], [-4.654, 6.266, 7.196], [-3.052, 8.819, 7.197], [1.531, 0.89, 7.232], [-3.111, 3.604, 7.226], [0.0, 3.541, 7.231], [-4.584, 11.488, 7.228], [3.093, 3.558, 7.37], [-3.126, 5.432, 7.838], [-3.009, 10.559, 7.838], [0.023, 5.293, 7.858], [-6.169, 10.692, 7.859], [-4.65, 8.068, 7.845], [-1.488, 7.922, 7.845], [-1.58, 2.761, 7.915], [1.527, 2.655, 7.915], [-9.164, 10.57, 7.917], [-3.38, 5.916, 9.667], [-2.715, 10.093, 9.668], [-1.878, 3.316, 9.732], [-4.848, 8.449, 9.701], [-1.255, 7.555, 9.701], [-4.215, 12.691, 9.738], [-6.297, 10.951, 9.73], [0.186, 5.053, 9.729], [1.529, 2.655, 9.814], [-4.473, 10.45, 11.081], [0.665, 6.882, 11.082], [-6.786, 9.126, 11.088], [-1.639, 5.541, 11.087], [-3.057, 7.993, 11.076], [-5.369, 6.67, 11.076], [2.014, 4.484, 11.267], [3.354, 2.159, 11.271], [-0.257, 3.171, 11.298], [1.082, 0.851, 11.302], [-4.924, 8.566, 13.141], [-1.19, 7.433, 13.143], [-3.968, 12.227, 13.207], [-2.16, 3.771, 13.207], [-2.586, 9.84, 13.214], [-3.532, 6.16, 13.213], [-0.759, 1.342, 13.265], [-6.312, 10.968, 13.287], [0.19, 5.036, 13.288], [1.556, 2.677, 13.306], [1.089, 0.792, 15.191], [-4.439, 10.382, 15.143], [-1.68, 5.61, 15.148], [2.009, 4.56, 15.196], [-5.367, 6.665, 15.098], [-0.305, 3.219, 15.195], [3.407, 2.125, 15.187], [-3.057, 7.993, 15.101], [0.63, 6.949, 15.147], [-6.751, 9.049, 15.141], [-0.761, 1.342, 17.176], [-6.314, 10.935, 17.098], [-3.526, 6.129, 17.118], [0.187, 5.075, 17.123], [-2.589, 9.857, 17.103], [1.553, 2.68, 17.124], [-3.99, 12.244, 17.112], [-1.208, 7.462, 17.083], [-2.143, 3.754, 17.136], [-4.902, 8.522, 17.075], [1.092, 0.802, 19.04], [-4.474, 10.387, 19.027], [-1.661, 5.625, 19.054], [2.012, 4.539, 19.102], [-5.359, 6.652, 19.016], [-0.286, 3.212, 19.059], [3.387, 2.137, 19.07], [-3.052, 7.992, 19.014], [0.642, 6.939, 19.093], [-6.761, 9.044, 19.025]]}, "structure_relaxed_in_r2scan": {"lattice_angstrom": [[4.615, 2.664, 0.0], [-9.23, 10.658, 0.0], [-0.274, -0.543, 35.37]], "species": ["Nb", "Nb", "Rh", "Rh", "Rh", "Rh", "Rh", "Nb", "Nb", "Nb", "Si", "Rh", "Rh", "Rh", "Rh", "Rh", "Rh", "Rh", "Rh", "Rh", "Si", "Si", "Si", "Si", "Si", "Si", "Si", "Si", "Si", "C", "C", "C", "C", "C", "C", "C", "C", "C", "Si", "Si", "Si", "Si", "Si", "Si", "Si", "Si", "Si", "C", "C", "C", "C", "C", "C", "C", "C", "C", "Si", "Si", "Si", "Si", "Si", "Si", "Si", "Si", "Si", "C", "C", "C", "C", "C", "C", "C", "C", "C", "Si", "Si", "Si", "Si", "Si", "Si", "Si", "Si", "Si", "C", "C", "C", "C", "C", "C", "C", "C", "C", "Si", "Si", "Si", "Si", "Si", "Si", "Si", "Si", "Si", "C", "C", "C", "C", "C", "C", "C", "C", "C", "Si", "Si", "Si", "Si", "Si", "Si", "Si", "Si", "Si", "C", "C", "C", "C", "C", "C", "C", "C", "C", "Si", "Si", "Si", "Si", "Si", "Si", "Si", "Si", "Si", "C", "C", "C", "C", "C", "C", "C", "C", "C", "Si", "Si", "Si", "Si", "Si", "Si", "Si", "Si", "Si", "C", "C", "C", "C", "C", "C", "C", "C", "C", "Si", "Si", "Si", "Si", "Si", "Si", "Si", "Si", "Si", "Rh", "Rh", "Rh", "Rh", "Rh", "Rh", "Rh", "Rh", "Rh", "Rh", "Rh", "Rh", "Rh", "Rh", "Nb", "Nb", "Nb", "Nb", "Nb", "Rh", "Rh", "Rh", "Rh", "Rh", "Rh", "Rh", "Rh", "Rh", "Rh", "Rh", "Nb", "Nb", "Nb", "Nb", "Nb", "Rh", "Rh", "Rh", "Rh", "Rh", "Rh", "Rh", "Rh", "Rh", "Rh", "Rh", "Rh", "Rh", "Rh", "Rh"], "cartesian_positions_angstrom": [[-2.472, 10.436, -14.476], [-3.118, 6.677, -14.415], [-4.654, 8.99, -14.411], [-8.323, 10.161, -14.372], [-1.786, 4.307, -14.323], [1.794, 3.195, -14.302], [-0.963, 8.157, -14.303], [-0.44, 1.886, -14.314], [-6.02, 11.406, -14.314], [0.433, 5.642, -14.222], [-5.176, 7.193, -12.622], [3.655, 2.589, -12.56], [2.303, 5.103, -12.527], [-3.68, 4.876, -12.53], [-4.16, 10.894, -12.491], [-6.44, 9.475, -12.509], [-1.363, 6.121, -12.231], [-3.03, 8.369, -12.314], [0.008, 3.683, -12.218], [1.387, 1.145, -12.2], [-1.598, 4.418, -10.468], [-7.69, 9.764, -10.466], [-4.605, 9.789, -10.423], [-0.045, 1.791, -10.42], [3.085, 1.818, -10.395], [-6.094, 7.104, -10.385], [0.03, 7.118, -10.375], [1.552, 4.458, -10.376], [-3.072, 7.081, -10.359], [-3.058, 8.903, -9.777], [1.539, 0.892, -9.802], [-0.016, 3.562, -9.784], [-6.133, 8.882, -9.766], [-1.534, 6.209, -9.766], [-4.62, 11.568, -9.768], [1.528, 6.212, -9.705], [3.07, 3.573, -9.722], [-4.599, 6.21, -9.698], [1.54, 0.9, -7.899], [-6.143, 8.893, -7.879], [-0.001, 3.563, -7.885], [-4.606, 11.556, -7.879], [-3.067, 8.889, -7.874], [-1.528, 6.213, -7.87], [-3.066, 3.56, -7.842], [3.084, 3.564, -7.852], [-4.604, 6.218, -7.838], [-6.151, 10.671, -7.262], [-3.068, 10.666, -7.252], [1.537, 2.671, -7.259], [-1.535, 7.992, -7.243], [-4.605, 8.005, -7.241], [0.006, 5.331, -7.242], [-9.218, 10.666, -7.249], [-1.526, 2.674, -7.232], [-3.063, 5.335, -7.225], [-6.152, 10.665, -5.36], [-4.61, 8.001, -5.349], [-3.072, 10.662, -5.354], [-3.07, 5.333, -5.34], [-1.537, 7.994, -5.348], [-1.531, 2.668, -5.345], [0.003, 5.329, -5.347], [0.007, 0.004, -5.354], [1.539, 2.666, -5.357], [1.542, 0.892, -4.72], [-6.15, 8.888, -4.721], [-4.612, 11.548, -4.723], [-4.613, 6.221, -4.718], [-3.073, 8.886, -4.717], [1.542, 6.218, -4.715], [-1.533, 6.22, -4.712], [3.079, 3.553, -4.721], [0.005, 3.555, -4.715], [1.538, 0.888, -2.831], [-6.153, 8.882, -2.831], [-4.615, 11.546, -2.831], [-4.615, 6.217, -2.831], [-3.077, 8.882, -2.831], [1.538, 6.217, -2.831], [-1.538, 6.217, -2.831], [3.077, 3.553, -2.831], [0.0, 3.553, -2.831], [0.0, 1.776, -2.204], [-7.692, 9.77, -2.204], [-6.153, 12.434, -2.204], [-1.538, 9.77, -2.204], [-4.615, 9.77, -2.204], [0.0, 7.105, -2.204], [-3.077, 7.105, -2.204], [1.538, 4.441, -2.204], [-1.538, 4.441, -2.204], [0.0, 1.776, -0.317], [-7.692, 9.77, -0.317], [-6.153, 12.434, -0.317], [-1.538, 9.77, -0.317], [-4.615, 9.77, -0.317], [0.0, 7.105, -0.317], [-3.077, 7.105, -0.317], [1.538, 4.441, -0.317], [-1.538, 4.441, -0.317], [-6.153, 10.658, 0.307], [-4.615, 7.993, 0.307], [-3.077, 10.658, 0.307], [-3.077, 5.329, 0.307], [-1.538, 7.993, 0.307], [-1.538, 2.664, 0.307], [0.0, 5.329, 0.307], [0.0, 0.0, 0.307], [1.538, 2.664, 0.307], [-6.153, 10.658, 2.2], [-4.615, 7.993, 2.2], [-3.077, 10.658, 2.2], [-3.077, 5.329, 2.2], [-1.538, 7.993, 2.2], [-1.538, 2.664, 2.2], [0.0, 5.329, 2.2], [0.0, 0.0, 2.2], [1.538, 2.664, 2.2], [0.0, 1.776, 2.831], [-7.692, 9.77, 2.831], [-6.153, 12.434, 2.831], [-1.538, 9.77, 2.831], [-4.615, 9.77, 2.831], [0.0, 7.105, 2.831], [-3.077, 7.105, 2.831], [1.538, 4.441, 2.831], [-1.538, 4.441, 2.831], [-0.003, 1.774, 4.728], [-7.696, 9.776, 4.71], [-6.15, 12.438, 4.74], [-1.548, 9.776, 4.701], [-4.612, 9.759, 4.708], [-0.008, 7.112, 4.707], [-3.075, 7.093, 4.701], [1.544, 4.441, 4.74], [-1.535, 4.433, 4.71], [1.533, 0.893, 5.352], [-6.164, 8.894, 5.328], [-4.603, 11.526, 5.346], [-4.632, 6.236, 5.322], [-3.069, 8.856, 5.323], [1.527, 6.237, 5.345], [-1.532, 6.201, 5.327], [3.087, 3.558, 5.42], [0.002, 3.545, 5.352], [-1.527, 6.19, 7.202], [-6.171, 8.903, 7.203], [-4.653, 6.266, 7.195], [-3.053, 8.822, 7.195], [1.535, 0.889, 7.238], [-3.113, 3.605, 7.226], [0.0, 3.547, 7.237], [-4.587, 11.486, 7.227], [3.083, 3.555, 7.365], [-3.127, 5.436, 7.833], [-3.008, 10.559, 7.834], [0.02, 5.298, 7.86], [-6.169, 10.689, 7.861], [-4.648, 8.067, 7.837], [-1.49, 7.926, 7.836], [-1.582, 2.761, 7.9], [1.52, 2.653, 7.921], [-9.168, 10.57, 7.901], [-3.357, 5.883, 9.674], [-2.738, 10.134, 9.675], [-1.854, 3.268, 9.73], [-4.832, 8.424, 9.708], [-1.269, 7.588, 9.707], [-4.248, 12.747, 9.731], [-6.275, 10.916, 9.744], [0.164, 5.092, 9.743], [1.528, 2.657, 9.829], [-4.467, 10.448, 11.108], [0.668, 6.891, 11.104], [-6.772, 9.119, 11.11], [-1.638, 5.563, 11.112], [-3.052, 8.008, 11.086], [-5.357, 6.672, 11.089], [2.014, 4.488, 11.272], [3.355, 2.157, 11.27], [-0.252, 3.185, 11.289], [1.091, 0.852, 11.296], [-4.918, 8.559, 13.16], [-1.19, 7.443, 13.161], [-3.96, 12.224, 13.216], [-2.16, 3.779, 13.214], [-2.585, 9.844, 13.26], [-3.524, 6.156, 13.26], [-0.756, 1.342, 13.268], [-6.308, 10.968, 13.3], [0.195, 5.039, 13.302], [1.554, 2.676, 13.304], [1.097, 0.798, 15.193], [-4.438, 10.39, 15.158], [-1.672, 5.61, 15.162], [2.013, 4.556, 15.2], [-5.361, 6.665, 15.125], [-0.298, 3.218, 15.195], [3.409, 2.134, 15.188], [-3.053, 7.998, 15.124], [0.638, 6.95, 15.162], [-6.748, 9.052, 15.156], [-0.755, 1.346, 17.184], [-6.308, 10.942, 17.11], [-3.515, 6.123, 17.134], [0.194, 5.07, 17.136], [-2.589, 9.863, 17.113], [1.56, 2.68, 17.128], [-3.992, 12.262, 17.112], [-1.197, 7.461, 17.095], [-2.13, 3.749, 17.139], [-4.901, 8.523, 17.08], [1.094, 0.805, 19.054], [-4.477, 10.38, 19.018], [-1.659, 5.623, 19.068], [2.023, 4.545, 19.108], [-5.355, 6.652, 19.028], [-0.278, 3.211, 19.076], [3.392, 2.145, 19.083], [-3.053, 7.995, 19.032], [0.647, 6.936, 19.091], [-6.77, 9.043, 19.024]]}}], "notes_on_the_results": {"notes": ["the search could add or remove atoms at the chemical potentials given, as if from a reservoir, and the interface energy includes what that gained; had the two crystals been their only source, with pure elements left over, the same cells would give 1.68 J/m², or less if those elements reacted in turn"]}, "run_times": ["structure search with the learned potential PET-MAD, 3 runs (74 to 223 atoms): 351 to 1,038 s each on 16 vCPUs (AMD EPYC, Intel Xeon).", "r²SCAN relaxation in our DFT code (223 atoms): 528 s on 16 vCPUs (AMD EPYC).", "r²SCAN single point in our DFT code (223 atoms): 795 s on 16 vCPUs (AMD EPYC)."]}